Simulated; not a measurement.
{"formula": "C14H10O4S2", "space_group": "C2/c", "property": "electric field gradients and quadrupole couplings", "method": {"name": "r²SCAN+rVV10", "program": "dft", "known_error": "In our tests on 74 crystals, 83 quadrupole couplings of various elements lay typically 10% from the measured ones, and within 25% four times in five, though small ones can be far off."}, "notes": ["The gradients are for atoms at rest. Vzz is the tensor's principal value of largest size. A coupling is the size of eQVzz/h, for the isotope's tabulated quadrupole moment Q (Stone, IAEA, INDC(NDS)-0833, 2021). A site's number counts its element's sites in the structure's order.", "Our tests had no ²H. Where water or a CH₃, NH₃ or NH₄ group turns, a measured coupling is an average, and can be far smaller.", "The remaining notes are on the crystal's structure and ground state.", "In a crystal of molecules, the gap in r²SCAN+rVV10 was typically 35 to 45% narrower than by G₀W₀ in our tests."], "caution": "Some of these results are doubtful; see the notes after them.", "structure": {"cell": {"a": 14.682, "b": 4.894, "c": 17.219, "beta": 92.46}, "sites": [["C", "8f", 0.0625, 0.2054, 0.0499], ["C", "8f", 0.0692, 0.1612, 0.6481], ["C", "8f", 0.1136, -0.0131, 0.0918], ["C", "8f", 0.1158, 0.3669, 0.6886], ["C", "8f", 0.2043, 0.0686, 0.5763], ["C", "8f", 0.2064, 0.4254, 0.6726], ["C", "8f", 0.2503, 0.2751, 0.6169], ["H", "8f", -0.0013, 0.116, 0.6591], ["H", "8f", 0.0697, 0.4895, 0.9738], ["H", "8f", 0.1797, 0.1769, 0.3956], ["H", "8f", 0.2383, 0.0474, 0.0327], ["H", "8f", 0.2421, 0.4105, 0.2035], ["O", "8f", 0.0174, 0.2591, 0.4361], ["O", "8f", 0.108, 0.3355, -0.0026], ["S", "8f", 0.0683, 0.4322, 0.2626]], "relaxed_in": "r²SCAN+rVV10", "starting_structure": "a measured one from the Crystallography Open Database"}, "values": {"sites": {"C1": {"Vzz_1e21_V_per_m2": 3.74, "asymmetry": 0.82}, "C2": {"Vzz_1e21_V_per_m2": 2.94, "asymmetry": 0.18}, "C3": {"Vzz_1e21_V_per_m2": 2.07, "asymmetry": 0.77}, "C4": {"Vzz_1e21_V_per_m2": -2.53, "asymmetry": 0.27}, "C5": {"Vzz_1e21_V_per_m2": 3.33, "asymmetry": 0.15}, "C6": {"Vzz_1e21_V_per_m2": 2.84, "asymmetry": 0.21}, "C7": {"Vzz_1e21_V_per_m2": 3.13, "asymmetry": 0.09}, "H1": {"Vzz_1e21_V_per_m2": 2.83, "asymmetry": 0.05, "isotope": "2H", "quadrupole_coupling_size_MHz": 0.196, "highest_NQR_line_MHz": 0.149}, "H2": {"Vzz_1e21_V_per_m2": 2.24, "asymmetry": 0.17, "isotope": "2H", "quadrupole_coupling_size_MHz": 0.155, "highest_NQR_line_MHz": 0.123}, "H3": {"Vzz_1e21_V_per_m2": 2.81, "asymmetry": 0.06, "isotope": "2H", "quadrupole_coupling_size_MHz": 0.194, "highest_NQR_line_MHz": 0.149}, "H4": {"Vzz_1e21_V_per_m2": 2.87, "asymmetry": 0.05, "isotope": "2H", "quadrupole_coupling_size_MHz": 0.198, "highest_NQR_line_MHz": 0.151}, "H5": {"Vzz_1e21_V_per_m2": 2.83, "asymmetry": 0.07, "isotope": "2H", "quadrupole_coupling_size_MHz": 0.196, "highest_NQR_line_MHz": 0.15}, "O1": {"Vzz_1e21_V_per_m2": -12.9, "asymmetry": 0.42, "Vzz_axis": "at 87° to its shortest bond (to C)", "isotope": "17O", "quadrupole_coupling_size_MHz": 7.96, "highest_NQR_line_MHz": 2.31}, "O2": {"Vzz_1e21_V_per_m2": 12.5, "asymmetry": 0.16, "Vzz_axis": "at 46° to the line to its nearest atom, an H", "isotope": "17O", "quadrupole_coupling_size_MHz": 7.73, "highest_NQR_line_MHz": 2.31}, "S": {"Vzz_1e21_V_per_m2": -25.9, "asymmetry": 0.75, "isotope": "33S", "quadrupole_coupling_size_MHz": 43.5, "highest_NQR_line_MHz": 23.7}}}, "ground_state": {"method": "r²SCAN+rVV10", "program": "dft", "energy_above_hull_meV_per_atom": 175, "magnetic_order": "none"}, "notes_on_the_results": {"notes": ["By Löwdin's projections, O1's p orbital along the axis of Vzz holds 1.80 electrons, and the two across it 1.50 each on average; O2's p orbital along the axis of Vzz holds 1.36 electrons, and the two across it 1.73 each on average. These counts move charge from anions to cations, so they compare only between sites with like neighbours, and to about 0.03 electron. In our tests such counts followed large changes of a gradient, but not always those of about 10%.", "Where the asymmetry is near 1, Vzz's sign and axis say little.", "The remaining notes are on the crystal's structure and ground state.", "Its volume ends 6% smaller than in the measured structure from which it began. The calculation leaves out thermal and zero-point expansion."]}, "run_times": {"this_property": ["r²SCAN+rVV10 single point with electric field gradients (60 atoms, 80 k-points): 14 s on 16 vCPUs (AMD EPYC).", "r²SCAN+rVV10 single point (60 atoms, 80 k-points): 42 s on 16 vCPUs (Intel Xeon).", "Together these used 15 vCPU-minutes."]}}